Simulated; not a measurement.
{"formula": "Mn6Co5Rh", "space_group": "Immm", "property": "magnetic ground state among collinear orders", "method": {"name": "r²SCAN", "program": "dft", "known_error": "On metals of V to Ni other than oxides and halides in our tests, it told rightly whether a magnet has a net moment or is an antiferromagnet in 82 of 96, made strong magnets' net moments 14% too large on average, and gave moments to 13 of 22 that have no magnetic order. Its competing phases and elements may have used any of our builds. Put on one zero, their energies agreed within 0.13 meV per atom in nine of ten, but about one magnetic run in fifty ended in another state."}, "notes": ["The moments are spins alone, and a site's is that within a sphere whose radius is about 0.4 of its atom's shortest bond.", "A label such as Mn1 counts that element's sites, in the structure's order.", "The polarisation is averaged over about 0.1 eV.", "Moments that are too large can reverse the polarisation's sign, as they do in iron.", "r²SCAN puts the magnetic metals Cr, Fe and Co too low in energy beside many of their compounds, so one that has been made can seem unstable, most of all where that element is among its competing phases.", "In our tests r²SCAN made most magnetic metals' net moments too large, a few by over half. A weak moment can be several times too large, and even a large one may not be real.", "r²SCAN's large moments on Mn made several metals' volumes over 5% too large in our tests."], "caution": "Some of these results are doubtful; see the notes after them.", "structure": {"cell": {"a": 4.068, "b": 5.757, "c": 12.2}, "sites": [["Mn", "4g", 0, 0.2401, 0], ["Mn", "8l", 0, 0.2547, 0.3298], ["Co", "2b", 0, 0.5, 0.5], ["Co", "4i", 0, 0, 0.1672], ["Co", "4j", 0.5, 0, 0.3342], ["Rh", "2c", 0.5, 0.5, 0]], "relaxed_in": "r²SCAN", "starting_structure": "a calculated one from the Alexandria database"}, "values": {"magnetic_order": "ferromagnetic", "kind_of_order_is_decided_in_this_method": true, "net_moment_μB_per_formula_unit": 24.47, "magnetisation_T": 2.0, "site_moments_μB": {"Mn1": 3.15, "Mn2": 3.12, "Co1": 1.22, "Co2": 1.25, "Co3": 1.16, "Rh": 0.29}, "spin_polarisation_at_fermi_level_percent": 79, "list_of_orders": [{"order": "parallel spins", "energy_meV_per_magnetic_atom": 0}, {"order": "spins opposed in all of the Co3–Mn2 pairs at 2.45 Å, none of the Co1–Mn1 pairs at 2.46 Å, none of the Co2–Mn1 pairs at 2.46 Å and 1/3 of the Co2–Mn2 pairs at 2.47 Å (1.5 μB on Co)", "energy_meV_per_magnetic_atom": 37}, {"order": "spins opposed in none of the Co3–Mn2 pairs at 2.45 Å, half of the Co1–Mn1 pairs at 2.46 Å, none of the Co2–Mn1 pairs at 2.46 Å and 1/3 of the Co2–Mn2 pairs at 2.47 Å (1.5 μB on Co)", "energy_meV_per_magnetic_atom": 67}]}, "ground_state": {"method": "r²SCAN", "program": "dft", "energy_above_hull_meV_per_atom": 76}, "notes_on_the_results": {"notes": ["By their coarse meshes of k-points, the list's energies can be several meV off.", "This is the lowest state found from 34 collinear starts. The list's distances and energies, per Mn or Co atom, are from rougher runs with fewer k-points, on the structure relaxed from parallel spins. With the two compared states relaxed and with the full k-points, the best other state lies 22 meV per Mn or Co atom higher. The list leaves out further states, from +101 up.", "The best other state, which lay at +37 meV per Mn or Co atom in the rougher runs, has relaxed into a structure that differs from the ground state's by a strain of up to 3.2% and shifts of up to 0.05 Å. A start with parallel spins that is relaxed from there reaches no clearly lower form."]}}